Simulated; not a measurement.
{"formula": "Ti4CAs2N", "space_group": "P-3m1", "property": "relaxed structure and formation energy", "method": {"name": "r²SCAN", "program": "dft", "known_error": "On compounds other than oxides and halides in our tests, it missed measured formation enthalpies by 0.06 eV per atom and volumes by 1.6% on average. Its competing phases and elements may have used any of our builds. Put on one zero, their energies agreed within 0.13 meV per atom in nine of ten, but about one magnetic run in fifty ended in another state."}, "notes": ["A learned potential took the relaxation's first steps, and DFT finished it. No distortion of lower symmetry was looked for, except any that an order of spins or orbitals brings, so the crystal may be unstable against one.", "The hull is built from a list of measured and predicted phases of these elements, in the same method. Most of those were relaxed by a learned potential and then loosely by DFT, which in a few left the potential's cell as it was.", "In our tests the cohesive energies of 22 transition metals missed by 0.4 eV per atom on average, and a compound carries its elements' errors in proportion.", "The states at the Fermi level are averaged over about 0.1 eV.", "A label such as Ti1 counts that element's sites, in the structure's order.", "Our list of phases has no other structure of this formula, so none was compared."], "structure": {"cell": {"a": 3.201, "c": 11.757}, "sites": [["Ti", "2d", "1/3", "2/3", 0.0964], ["Ti", "2d", "1/3", "2/3", 0.408], ["C", "1a", 0, 0, 0], ["As", "2d", "1/3", "2/3", 0.7469], ["N", "1b", 0, 0, 0.5]], "relaxed_in": "r²SCAN", "before_relaxation": {"source": "a calculated one, made by putting other elements into a structure from the Materials Project or the Crystallography Open Database and relaxing it with the learned potential PET-OMat", "space_group": "P-3m1", "cell": {"a": 3.208, "c": 11.825}, "sites": [["Ti", "2d", "1/3", "2/3", 0.0963], ["Ti", "2d", "1/3", "2/3", 0.4081], ["C", "1a", 0, 0, 0], ["As", "2d", "1/3", "2/3", 0.7472], ["N", "1b", 0, 0, 0.5]]}}, "values": {"formation_energy_eV_per_atom": -1.223, "energy_above_hull_meV_per_atom": 60, "cohesive_energy_eV_per_atom": 5.83, "band_gap_eV": 0.0, "states_at_fermi_level_per_eV_per_atom": 0.5, "unenhanced_sommerfeld_coefficient_mJ_per_K2_per_mol_of_atoms": 1.17, "density_g_per_cm3": 5.85, "volume_Å3_per_atom": 13.04, "magnetic_order": "none", "dimensions_of_bonding": 3, "is_polar": false, "nearest_neighbours_Å": {"Ti–N": 2.14, "Ti–C": 2.17, "Ti–As": 2.59}, "neighbours": {"Ti1": "3 C at 2.17 Å, 3 As at 2.61 Å and 9 Ti (3 at 2.93 and 6 at 3.20 Å) [TiC₃As₃ octahedron, angles 76 to 95°]", "Ti2": "3 N at 2.14 Å, 3 As at 2.59 Å and 9 Ti (3 at 2.85 and 6 at 3.20 Å) [TiN₃As₃ octahedron, angles 76 to 97°]", "C": "6 Ti at 2.17 Å", "As": "6 Ti (3 at 2.59 and 3 at 2.61 Å)", "N": "6 Ti at 2.14 Å"}, "lowest_mixture_of_other_formulas": [{"formula": "TiAs", "space_group": "P6_3/mmc", "share_of_atoms": 0.5, "formation_energy_eV_per_atom": -1.06, "structure_is_from": "the Materials Project"}, {"formula": "Ti2CN", "space_group": "I4_1/amd", "share_of_atoms": 0.5, "formation_energy_eV_per_atom": -1.506, "structure_is_from": "our own calculations"}], "energy_above_that_mixture_meV_per_atom": 60}, "notes_on_the_results": {"notes": ["Through its 3 C and 3 As, Ti1 shares a face with 1 Ti, edges with 9 Ti, and corners with 9 Ti (Ti–C/As–Ti 138 to 180°). Through its 3 As and 3 N, Ti2 shares a face with 1 Ti, edges with 9 Ti, and corners with 9 Ti (Ti–N/As–Ti 138 to 180°).", "The formation energy is relative to ω-Ti (lower in r²SCAN than its usual form), graphite, black As (not its usual form) and N₂ molecules.", "No lower state came from starting with parallel spins."]}, "run_times": {"relaxation_and_ground_state": ["The learned potential PET-MAD, first guess at the structure, which DFT may not use (8 atoms): 21 s on 4 vCPUs (Intel Xeon).", "r²SCAN single point, 5 runs (8 atoms): from 5 s (363 k-points, light settings) to 16 s (972 k-points) on 4 vCPUs, summing to 48 s.", "r²SCAN relaxation (8 atoms, 450 k-points, 5 steps): 8 s on 16 vCPUs (AMD EPYC).", "r²SCAN single point with band energies (8 atoms, 576 k-points, bands at 230 k-points): 7 s on 16 vCPUs (AMD EPYC).", "Together these used 8.6 vCPU-minutes."]}}